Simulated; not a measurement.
{"formula": "RbCrVI6", "space_group": "P312", "property": "relaxed structure and formation energy", "method": {"name": "r²SCAN+U+rVV10 (U = 1 eV on Cr and 1 eV on V)", "program": "our DFT code", "known_error": "On oxides and halides with a U in our tests, it missed measured formation enthalpies by 0.03 eV per atom and volumes by 2% on average. Its competing phases and elements may have used any of our builds. Put on one zero, their energies agreed within 0.13 meV per atom in nine of ten, but about one magnetic run in fifty ended in another state."}, "notes": ["A learned potential took the relaxation's first steps, and DFT finished it. No distortion of lower symmetry was looked for, except any that an order of spins or orbitals brings, so the crystal may be unstable against one.", "The values with spin–orbit coupling rest on a further run, with no atom moved and the spins started along c. All the others leave it out. In our tests on six compounds, our DFT code and VASP differed by 0.01 eV per atom on average in the coupling's effect on the formation energy.", "The hull is built from a list of measured and predicted phases of these elements, in the same method. Most of those were relaxed by a learned potential and then loosely by DFT, which in a few left the potential's cell as it was.", "The energies of the metals with a U, and of O₂, F₂ and Cl₂, each have a shift that is fitted to measured formation enthalpies.", "The formation energy is relative to bcc Rb, Cr's fitted energy, V's fitted energy and solid I₂.", "Our list of phases has no other structure of this formula, so none was compared.", "In our tests on five chlorides and bromides, the gap in r²SCAN with a U was up to 1.5 eV too narrow.", "r²SCAN+U+rVV10 can choose the wrong magnetic order, or give one to a crystal that really has none."], "caution": "Some of these results are doubtful; see the notes after them.", "values": {"formation_energy_eV_per_atom": -0.843, "energy_above_hull_meV_per_atom": 46, "band_gap_eV": 0.85, "gap_is_direct": false, "least_direct_gap_eV": 0.88, "density_g_per_cm3": 4.34, "volume_Å3_per_atom": 40.34, "magnetic_order": "ferromagnetic", "kind_of_order_is_decided_in_this_method": false, "net_moment_μB_per_formula_unit": 6.0, "formation_energy_with_spin_orbit_eV_per_atom": -0.829, "band_gap_with_spin_orbit_eV": 0.83, "dimensions_of_bonding": 3, "is_polar": false, "nearest_neighbours_Å": {"Cr–I": 2.76, "V–I": 2.84, "Rb–I": 3.58}, "neighbours": {"Rb": "6 I at 3.58 Å [RbI₆ octahedron, angles 78 to 103°]", "Cr": "6 I at 2.76 Å [CrI₆ octahedron, angles 86 to 95°]", "V": "6 I at 2.84 Å [VI₆ octahedron, angles 83 to 95°]", "I": "1 Cr at 2.76 Å, 1 V at 2.84 Å (Cr–I–V 96°) and 1 Rb at 3.58 Å"}, "lowest_mixture_of_other_formulas": [{"formula": "CrI3", "space_group": "P3_112", "share_of_atoms": 0.444, "formation_energy_eV_per_atom": -0.566, "structure_is_from": "the Materials Project"}, {"formula": "VI2", "space_group": "P-3m1", "share_of_atoms": 0.333, "formation_energy_eV_per_atom": -0.774, "structure_is_from": "the Materials Project"}, {"formula": "RbI", "space_group": "Fm-3m", "share_of_atoms": 0.222, "formation_energy_eV_per_atom": -1.71, "structure_is_from": "the Materials Project"}], "energy_above_that_mixture_meV_per_atom": 46}, "structure": {"cell": {"a": 7.204, "c": 8.077}, "sites": [["Rb", "1a", 0, 0, 0], ["Cr", "1d", "1/3", "2/3", 0.5], ["V", "1f", "2/3", "1/3", 0.5], ["I", "6l", 0.0086, 0.3668, 0.6968]], "relaxed_in": "r²SCAN+U+rVV10 (U = 1 eV on Cr and 1 eV on V)", "before_relaxation": {"source": "a calculated one from the Alexandria database", "space_group": "P312", "cell": {"a": 7.26, "c": 8.365}, "sites": [["Rb", "1a", 0, 0, 0], ["Cr", "1d", "1/3", "2/3", 0.5], ["V", "1f", "2/3", "1/3", 0.5], ["I", "6l", 0.0035, 0.3674, 0.6881]]}}, "notes_on_the_results": {"notes": ["Through its 6 I, Cr shares edges with 3 V. Through its 6 I, V shares edges with 3 Cr. That count leaves out Rb.", "The magnetic order is undecided, since the lowest states are too close to rank with confidence.", "The gap depends on the order: in r²SCAN+U+rVV10 and on the same k-points, another state, with opposed spins and no net moment, has a gap that is 0.06 eV wider.", "Occupations of the d shells' natural orbitals, out of 1 for each spin, with U = 1 eV on Cr and 1 eV on V: Cr, majority 0.99 × 3, 0.53 × 2 and minority 0.23 × 2, 0.06 × 2, 0.05; V, majority 0.98 × 2, 0.97, 0.20 × 2 and minority 0.14 × 2, 0.03 × 3.", "The band gap is indirect, from M to L. Both edges of the gap belong to the majority spin. The least direct gap within one spin lies at a point near k = (0.66, −0.32, 0.17). Here k is in the reciprocal axes of the conventional cell."]}, "run_times": {"relaxation_and_ground_state": ["The learned potential PET-OMat, first guess at the structure, which DFT may not use (9 atoms): 8 s on 4 vCPUs (AMD EPYC).", "Our DFT code, r²SCAN+U+rVV10 single point, 3 runs (9 atoms, spin-polarised): from 18 s (4×4×4 k-mesh, light settings) to 49 s (48 k-points) on 4 vCPUs (Intel Xeon), summing to 86 s.", "Our DFT code, r²SCAN+U+rVV10 single point, 7 runs (spin-polarised): from 11 s to 23 s (both of those: 18 atoms, 32 k-points, light settings) on 16 vCPUs (Intel Xeon), summing to 2.1 min.", "Our DFT code, r²SCAN+U+rVV10 relaxation, 4 runs (spin-polarised): from 23 s (9 atoms, 4×4×4 k-mesh, 6 steps) to 33 s (9 atoms, 5×5×5 k-mesh, 2 steps) on 16 vCPUs, summing to 1.8 min.", "Our DFT code, r²SCAN+U+rVV10 single point with band energies, 3 runs (9 atoms, spin-polarised): from 15 s (48 k-points, bands at 15 k-points) to 34 s (150 k-points, bands at 69 k-points) on 16 vCPUs (Intel Xeon), summing to 82 s.", "Our DFT code, r²SCAN+U+rVV10+SOC single point with band energies (9 atoms, 48 k-points, bands at 15 k-points): 44 s on 16 vCPUs (Intel Xeon).", "Together these used 1.7 vCPU-hours."]}}